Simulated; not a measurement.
{"formula": "YScO3", "space_group": "Ibca", "property": "point defect", "of": {"defect": "interstitial Sc"}, "method": {"name": "r²SCAN supercell at one k-point, searched from several starting structures in PBEsol, relaxed in VASP, given its energies by single points in our DFT code, corrected for its size, and set against HSE06's band edges, with VASP's changes of energy in a larger supercell of 160 atoms", "program": "VASP 6.6.1 for the supercells' structures, with our DFT code for their energies, our DFT code for the band edges and the permittivity, and pydefect 0.10.1 for the correction", "known_error": "This sort of defect wasn't checked systematically, but donors' levels deeper than 0.1 eV were 0.4 eV from measured ones on average, and anion vacancies' 0.6 eV; formation energies were 0.5 eV off for Schottky and Frenkel pairs, nearly all in halides, and a like calculation of neutral oxygen vacancies was 0.8 eV off; those tests had no larger supercell. All those tests but the oxygen vacancies' had VASP's energies for the supercells, and not our DFT code's. The cells weren't relaxed again in our DFT code, which would usually change the energies only slightly. A capture's relaxation and emission peak are more sensitive to that."}, "notes": ["Those differ slightly, which adds to the error of any difference between the runs, and can by itself fail a check.", "Charges from +3 to −3 were calculated, in a supercell of 80 atoms whose images lie 10.2 Å apart. There, at one mean-value k-point, away from Γ, VASP relaxed 34 defect structures with PBEsol, and then, with r²SCAN, the best at each charge that the defect held. A relaxation stops, often at its first step in the second functional, once it is predicted to gain under 4 meV more in the first or 8 meV in the second, and that gain is counted. One that runs out of steps may have up to 50 meV left. The size correction (after Kumagai and Oba) uses a static permittivity of 14.6 to 17.7 by axis.", "The remaining notes are on the crystal's structure and ground state.", "The gap in r²SCAN is typically 20 to 30% too narrow, by our tests."], "caution": "Some of these results are doubtful; see the notes after them.", "values": {"host_band_gap_eV": 5.62, "stable_charges": null, "transition_levels": [{"charges": "+3/+2", "above_valence_band_eV": null, "below_conduction_band_eV": null}, {"charges": "+2/+1", "above_valence_band_eV": null, "below_conduction_band_eV": null}, {"charges": "+1/0", "above_valence_band_eV": null, "below_conduction_band_eV": null}, {"charges": "0/-1", "above_valence_band_eV": null, "below_conduction_band_eV": null}, {"charges": "-1/-2", "above_valence_band_eV": null, "below_conduction_band_eV": null}, {"charges": "-2/-3", "above_valence_band_eV": null, "below_conduction_band_eV": null}], "formation_energy_with_fermi_level_at_valence_band_top_eV": {"+3": -9.73, "+2": -5.68, "+1": -1.17, "0": null, "-1": 8.39, "-2": 13.45, "-3": 18.75}, "formation_energy_with_fermi_level_in_mid_gap_eV": -1.31, "growth_for_these_energies": {"favours_the_defect": "most", "chemical_potentials_from_elements_at_0_K_eV": {"Sc": 0.0}, "in_equilibrium_with": ["the phases into which the crystal would decompose, in its place", "elemental Sc"]}, "opposite_growth": {"chemical_potentials_from_elements_at_0_K_eV": {"Sc": -7.99}, "in_equilibrium_with": ["the phases into which the crystal would decompose, in its place", "O₂ gas at 1000 K and 1 bar", "solid Sc₂O₃ from the Materials Project"], "adds_to_formation_energy_eV": 7.99}, "unpaired_electrons": {"+3": 0, "+2": 1, "+1": null, "0": null, "-1": 2, "-2": null, "-3": 2}, "capture_of_a_carrier": {"charge_before": 2, "captures": "hole", "zero_phonon_line_eV": 4.05, "relaxation_energy_eV": 0.79, "mean_phonon_energy_meV": 66, "huang_rhys_factor": 12.0, "classical_barrier_to_nonradiative_capture_eV": 3.4, "emission_peak_if_radiative_eV": 3.27, "emission_width_at_300_K_eV": 0.58}}, "structure": {"cell": {"a": 10.187, "b": 10.213, "c": 10.293}, "sites": [["Y", "8d", 0.25, 0.0322, 0], ["Y", "8e", 0, 0.25, 0.0361], ["Sc", "8b", 0.25, 0.25, 0.25], ["Sc", "8c", 0.4626, 0, 0.25], ["O", "16f", 0.1098, 0.1505, 0.8744], ["O", "16f", 0.1163, 0.1082, 0.1616], ["O", "16f", 0.1577, 0.1224, 0.6182]], "relaxed_in": "r²SCAN", "starting_structure": "an ordered model of a disordered alloy, made by putting other elements into a structure from the Materials Project or the Crystallography Open Database and relaxing it with the learned potential PET-OMat"}, "ground_state": {"method": "r²SCAN", "program": "our DFT code", "energy_above_hull_meV_per_atom": 38, "magnetic_order": "none"}, "notes_on_the_results": {"notes": ["Aligned by the mean electrostatic potential, HSE06's valence-band top lies 0.72 eV below r²SCAN's, and its conduction-band bottom 0.36 eV above r²SCAN's, whose gap is 4.54 eV with the supercell's settings. Unless it is said below, a deep level stays put while those edges move, so its depth changes by that edge's shift.", "The formation energies and levels are from single points in our DFT code with r²SCAN, at the same k-point, on the structures that VASP relaxed: the perfect cell's and the defect's at charges of +3, +2, +1, 0, −1, −2 and −3. The elements' energies are our DFT code's too, as the chemical potentials are. The structures, the spins, the orbitals that decide which states count, the changes in the larger supercell and the relaxation that follows a capture are VASP's. So are r²SCAN's own gap and band edges above, and the energy by which the perfect crystal traps a carrier, which therefore compares only roughly with the energies here.", "With r²SCAN, VASP also relaxed the states that are stable or nearly so in a larger supercell, of 160 atoms whose images lie 14.4 Å apart, and corrected them likewise. That changed their energies by −0.01 eV at +3, −0.04 eV at +2, 0.00 eV at +1, +0.06 eV at 0, +0.10 eV at −1, +0.15 eV at −2 and +0.19 eV at −3. The results include those changes, while the structures, the relaxation that follows a capture and any other state's energy are the first cell's.", "At a charge of +3, it has 6 O at 1.94 to 2.35 Å. At a charge of +2, with one unpaired electron and 42% of the atoms' spin on one Sc, it has 6 O at 1.99 to 2.36 Å. At a charge of +1, it has 6 O at 1.98 to 2.36 Å. At a charge of 0, with one unpaired electron and 52% of the atoms' spin on two Sc, it has 5 O at 1.97 to 2.26 Å. At a charge of −1, with two unpaired electrons and 47% of the atoms' spin on three Sc and one Y, it has 5 O at 1.99 to 2.20 Å.", "These energies put the crystal 38 meV per atom above its competing phases of other formulas, so it is taken as level with them, which narrows the chemical potentials' range or fixes them.", "At a charge of +2 the defect can capture a hole from the valence-band top, which frees 4.05 eV. The atoms then move, by 2.0 amu^½ Å in mass-weighted distance, and give 0.79 eV to phonons, so the emission peaks at 3.27 eV. Of that relaxation, 0.33 eV is the correction for the cell's size, mostly for the ions' polarisation beyond it. The motion and its forces are only those within the cell. By the forces that set off that motion, the phonons' mean energy is 66 meV, and so the Huang–Rhys factor is 12. That makes the band 0.53 eV wide at half its height in the cold, and 0.58 eV at 300 K. The two states' parabolas cross 3.4 eV up, which is the classical barrier to capture without light. Any error in HSE06's gap passes into these energies. Stiff modes rule the phonons' mean energy, so the Huang–Rhys factor is a lower bound. The hole is taken from its band's edge, though by this method it first traps itself in this crystal, by 0.61 eV, which would lower the zero-phonon line by as much. In our tests in GaN, this method's emission peaks were 0.15 to 0.9 eV too low.", "Where Sc has a partly filled d or f shell, its levels are less sure, since r²SCAN misplaces such a shell. The spin isn't settled, since in the first supercell, with two unpaired electrons the charge of +1 lies only about 0.05 eV higher than with none; and with one unpaired electron the charge of −2 lies only about 0.12 eV higher than with three.", "O₂ is taken as no richer than at 1000 K and 1 bar, and all else is at 0 K. With the Fermi level near enough to the valence-band top its energy is below zero, so it would form until it had pushed the Fermi level back.", "The size correction reaches 1.5 eV in the first supercell, so the energy at a charge of +3 is less sure. By this method, the last electron at a charge of −2 and −3 is bound hardly more deeply, if at all, than one that traps itself in the perfect crystal, which gains 0.47 eV with its self-interaction avoided. So it may belong or pass to the host, and those charges may not be stable. The charges +1, 0 and −1 are stable by 0.10 eV at most, which is within this method's error, so they may not all be stable. Its structure at a charge of −2 and −3 isn't described here, and may differ by bonds that are broken or made. Each charge's spin was chosen at a k-point that splits degenerate levels, and in PBEsol unless another came close there, so a higher one may be the true one. Only its likeliest places were calculated, so a lower one may have been missed. Only the nearest neighbours are listed, so longer bonds may be left out. HSE06 often makes so wide a gap too narrow, by a few tenths of an eV or, in the widest, by over 2 eV, so levels may lie further from one edge or both than is given, and one just inside the true gap may be missed. The edges' error also passes into the formation energies of charged states, and of those with a shallow or localised carrier.", "At some charges this defect may be lower with a carrier that traps itself beside it, since such a trap wasn't sought at every charge. So the values that this is likeliest to change aren't given, and the others are for the structures that were found.", "The remaining notes are on the crystal's structure and ground state.", "Another structure of this formula, one from the Materials Project in space group Pnma, lies 23 meV per atom below the crystal."]}, "run_times": {"this_property": ["Our DFT code, r²SCAN single point (40 atoms, 3×3×3 k-mesh): 17 s on 4 vCPUs (AMD EPYC).", "Our DFT code, HSE06 single point with band energies (40 atoms, 16 k-points, bands at 5 k-points): 5.4 min on 16 vCPUs (Intel Xeon).", "Our DFT code, r²SCAN single point with band energies (40 atoms, 32 k-points, bands at 4 k-points): 28 s on 4 vCPUs (Intel Xeon 6975P-C).", "Our DFT code, r²SCAN DFPT Γ-point phonons, permittivity and Born charges with their ground state (40 atoms, 3×3×3 k-mesh, further k-points of its own for the field's response): 7 s on one H100 GPU.", "pydefect, finite-size charge corrections, 48 runs: 2 to 5 s each on 4 vCPUs (AMD EPYC), summing to 2.9 min.", "Our DFT code, r²SCAN single point, 8 runs (1 k-point): from 31 s (80 atoms) to 4.4 min (81 atoms, spin-polarised, charged cell) on 4 vCPUs (Intel Xeon), summing to 18 min.", "Its runs, timed or not, include those on the perfect crystal, and any on an element, but not those behind its hull of competing phases."]}}